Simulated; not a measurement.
{"formula": "CeFe2P2", "space_group": "I4/mmm", "property": "orbital make-up of the electronic states", "method": {"name": "r²SCAN, with Löwdin's projections of the states", "program": "our DFT code", "known_error": "In our tests on 61 crystals, our DFT code and VASP agreed within 0.05 eV on a centre and 1 point on a share nine times in ten, but another choice of orbitals often changes a share by 10 to 60% of itself, and typically moves a centre by 0.1 eV, or by 0.3 for an early metal's d and 0.7 for a metal's p."}, "notes": ["Our DFT code projects the states on free atoms' orbitals, made orthogonal by Löwdin's method, and our own script averages over energy, so counts and shares are approximate.", "A shell's centre is the mean energy of the middle 80% of its filled states, over all its element's atoms, and its marks are the means around their 10% and 90% points. Its count includes its share of the bonds, so a formally empty shell has one too.", "Energies are from the Fermi level, and states are counted down to −12 eV, or −17 for Ce 5d and P 3p. A shell may have gaps between its marks, so its centre is a mean and needn't be a level. Weight in a distant band can pull a mark far out, and the centre too.", "Densities of states are of both spins, and are converged to about 5%, except beside narrow peaks and in dips. Those at the Fermi level are averaged over about 0.1 eV, so beside a steep edge they take in its tail.", "The rest of the states lies in shells that aren't named, such as most elements' outer s, or in no orbital, as between the atoms. Most metals' empty p shells aren't projected on, so their neighbours' counts and shares take in part of that weight.", "The d shell of Ce is wide enough to take in part of the neighbours' states, so its weight in the filled states and at the Fermi level can be too high.", "These states are calculated without spin–orbit coupling, which would split Ce 4f.", "The remaining notes are on the crystal's structure and ground state.", "r²SCAN leaves the 4f electron of trivalent Ce at the Fermi level, which can make an insulator a metal. A partly filled 4f shell has several states in r²SCAN, and a calculation can end in one that is up to 0.1 eV per atom above the lowest. r²SCAN puts the magnetic metals Cr, Fe and Co too low in energy beside many of their compounds, so one that has been made can seem unstable, most of all where that element is among its competing phases.", "In square sheets of Fe in tetrahedra, r²SCAN gives moments that are too large, and often a gap. Real crystals with such sheets are mostly metals, with smaller moments or, as in FeSe and LiFeAs, no magnetic order.", "r²SCAN can give a metal moments that are too large, or that the real one lacks, and can choose the wrong order."], "caution": "The crystal's structure or ground state is in some doubt; see the notes after the results.", "values": {"filled_shells": {"Ce 5d": {"electrons_per_atom": 2.5, "centre_eV": null, "lower_mark_eV": null, "upper_mark_eV": -0.4}, "Ce 4f": {"electrons_per_atom": 1.1, "centre_eV": -0.52, "lower_mark_eV": -2.7, "upper_mark_eV": -0.1}, "Fe 3d": {"electrons_per_atom": 7.0, "centre_eV": -2.25, "lower_mark_eV": -4.9, "upper_mark_eV": -0.6}, "P 3p": {"electrons_per_atom": 3.6, "centre_eV": -4.65, "lower_mark_eV": -6.3, "upper_mark_eV": -2.5}}, "mean_states_per_eV_per_atom_in_ranges_from_the_fermi_level": {"−1.5 to 0 eV": 1.03, "−0.3 to 0 eV": 0.91, "0 to 0.3 eV": 0.65, "0 to 1.5 eV": 2.08}, "shares_at_the_fermi_level_percent": {"Ce 4f": 47, "Fe 3d": 29, "P 3p": 10, "Ce 5d": 8, "the rest": 7}}, "structure": {"cell": {"a": 3.828, "c": 10.26}, "sites": [["Ce", "2a", 0, 0, 0], ["Fe", "4d", 0, 0.5, 0.25], ["P", "4e", 0, 0, 0.3565]], "relaxed_in": "r²SCAN", "starting_structure": "a calculated one from the Materials Project"}, "ground_state": {"method": "r²SCAN", "program": "our DFT code", "energy_above_hull_meV_per_atom": 28, "magnetic_order": "antiferromagnetic", "kind_of_order_is_decided_in_this_method": false}, "notes_on_the_results": {"notes": ["Part of Ce 5d lies far down, among the s bands, which pull its lower mark down to −9.6 eV, and can pull its centre too, which comes out at −3.19 eV, so neither is given as a value.", "Within 1.5 eV of the Fermi level the density of states, per eV and atom and averaged over about 0.1 eV, is highest (3.35) at +1.15 eV. It stays above half of that from +0.53 to +1.43 eV. Within 1.5 eV of the Fermi level it is lowest (0.50) at +0.05 eV.", "The remaining notes are on the crystal's structure and ground state.", "The magnetic order is undecided, since the lowest states are too close to rank with confidence."]}, "run_times": {"this_property": ["Our DFT code, r²SCAN single point with density of states (10 atoms, 324 k-points, 2,023-point k-mesh for the density of states, spin-polarised): 2.6 min on 16 vCPUs (AMD EPYC)."]}}